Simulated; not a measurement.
{"formula": "PtSO4", "space_group": "P4_2/m", "property": "electric field gradients and quadrupole couplings", "method": {"name": "r²SCAN", "program": "dft", "known_error": "In our tests on 74 crystals, 83 quadrupole couplings of various elements lay typically 10% from the measured ones, and within 25% four times in five, though small ones can be far off."}, "notes": ["The gradients are for atoms at rest. Vzz is the tensor's principal value of largest size. A coupling is the size of eQVzz/h, for the isotope's tabulated quadrupole moment Q (Stone, IAEA, INDC(NDS)-0833, 2021).", "Spin–orbit coupling is left out, which can move the gradients at and beside Pt. In our tests it moved some heavy elements' by next to nothing, and Bi's in Bi₂Se₃ by over half.", "The remaining notes are on the crystal's structure and ground state.", "In our tests on compounds of Rh, Ir, Pd, Pt or Au with oxygen or a halogen, the gap in r²SCAN was typically 30 to 50% narrower than HSE06's, which may itself be too wide.", "With spin–orbit coupling a gap in r²SCAN is usually too narrow, so it needn't be nearer the real one than the gap without."], "values": {"sites": {"Pt": {"Vzz_1e21_V_per_m2": null}, "S": {"Vzz_1e21_V_per_m2": -1.46, "asymmetry": 0.0, "isotope": "33S", "quadrupole_coupling_size_MHz": 2.44, "highest_NQR_line_MHz": 1.22}, "O": {"Vzz_1e21_V_per_m2": 14.5, "asymmetry": 0.58, "Vzz_axis": "at 14° to its shortest bond (to S)", "isotope": "17O", "quadrupole_coupling_size_MHz": 8.97, "highest_NQR_line_MHz": 2.55}}}, "structure": {"cell": {"a": 4.321, "c": 8.829}, "sites": [["Pt", "2c", 0, 0.5, 0], ["S", "2e", 0, 0, 0.25], ["O", "8k", 0.1874, 0.2173, 0.1571]], "relaxed_in": "r²SCAN", "starting_structure": "a calculated one from the Open Quantum Materials Database"}, "ground_state": {"method": "r²SCAN", "program": "dft", "energy_above_hull_meV_per_atom": 0, "magnetic_order": "none"}, "notes_on_the_results": {"notes": ["In 10²¹ V/m², Vzz comes out as −20.6 (asymmetry 0.05) at Pt. That isn't given as a value, since it's what is left of large parts that cancel, on which our codes have disagreed.", "By Löwdin's projections, O's p orbital along the axis of Vzz holds 1.42 electrons, and the two across it 1.76 each on average. These counts move charge from anions to cations, so they compare only between sites with like neighbours, and to about 0.03 electron. In our tests such counts followed large changes of a gradient, but not always those of about 10%.", "The remaining notes are on the crystal's structure and ground state.", "An estimate puts this formula's other structure higher. It rests on a stored DFT result in the DFT code's r²SCAN+rVV10, shifted by a fit to the scale of the DFT code's r²SCAN. Only the shift depends on a structure that a learned potential relaxed."]}, "run_times": {"this_property": ["r²SCAN single point with electric field gradients (12 atoms, 216 k-points): 9 s on 4 vCPUs (AMD EPYC).", "r²SCAN single point (12 atoms, 216 k-points): 11 s on 4 vCPUs (AMD EPYC).", "Together these used 80 vCPU-seconds."]}}